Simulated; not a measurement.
{"series": "Core levels after adsorption of Si(nPr)Cl3 on the close-packed faces of bare metals", "what_changes": "the metal", "about": "These values are gathered from the members' own records, and the series may have further members that aren't given here. A pair of members is compared in the methods that have both. The methods disagree on it if two put it in opposite orders, each by more than any stated margin, and it's otherwise too close to tell if one is within that margin. Signs are counted likewise. A percentage is null where the mean size is within the margin. Agreement between methods doesn't show that they're right.", "quantities": [{"quantity": "Si 2p3/2 binding energy from the Fermi level, in eV", "methods_and_checks": ["Plane-wave PAW DFT in VASP 6.6.1, as the difference of total energies with and without a core hole, corrected on a surface for the hole's periodic images. Each functional takes the same structure, which r²SCAN+rVV10 in our DFT code relaxed, mostly from a learned potential's proposal. Each element's binding energies are tied to one measured line, so the functionals' agreement on their size shows little, and it's their changes between members that test them. The runs have a frozen core, and on our test molecules r²SCAN's 2p shifts of Al, Si, P and S were on average 6 to 7% larger than all-electron PySCF's, by up to 0.6 eV, and some metals' were off by as large a share or more. A small shift whose initial- and final-state parts nearly cancel can be off by a larger one. A member with unlike atoms of an element gives the sort that its note names. Unless the quantity names an element, that atom can be of another element from one member to the next, as the one that binds comes first. Outside metals each face has its own zero, its vacuum level, so a change of binding energy between faces includes that of their potentials, and spectra wouldn't show it as it stands. Members can differ in their site and coverage, and their own records have the known errors."], "members": [{"member": "bare Cu(111)", "note": "2p3/2 of Si in Si(nPr)Cl3 (which has no bond to the surface), bonded to C and 3 Cl; its own record has a doubt; its sort is unchecked against measurements", "r²SCAN": 102.96, "RPBE": 102.77, "PBEsol": 102.67}, {"member": "bare Mo(110)", "note": "2p3/2 of Si in Si(nPr)Cl3, bonded to C and 3 Cl; its sort is unchecked against measurements", "r²SCAN": 102.92, "RPBE": 102.68, "PBEsol": 102.65}, {"member": "bare Ru(0001)", "note": "2p3/2 of Si in Si(nPr)Cl3, bonded to C and 3 Cl; its sort is unchecked against measurements", "r²SCAN": 102.79, "RPBE": 102.55, "PBEsol": 102.49}, {"member": "bare W(110)", "note": "2p3/2 of Si in Si(nPr)Cl3, bonded to C and 3 Cl; its sort is unchecked against measurements", "r²SCAN": 102.82, "RPBE": 102.6, "PBEsol": 102.57}], "agreement": {"margin": 0.1, "all methods": {"on_each_member's_sign": {"agree": 4, "disagree": 0}, "on_each_pair's_order": {"agree": 2, "disagree": 0, "too_close_to_tell": 4}}, "RPBE against r²SCAN": {"on_each_member's_sign": {"agree": 4, "disagree": 0}, "on_each_pair's_order": {"agree": 3, "disagree": 0, "too_close_to_tell": 3}, "mean_difference": -0.223, "mean_absolute_difference_as_percent_of_the_mean_size": 0.2, "mean_absolute_difference_in_changes_between_members_as_percent_of_their_mean_size": 27.9}, "PBEsol against r²SCAN": {"on_each_member's_sign": {"agree": 4, "disagree": 0}, "on_each_pair's_order": {"agree": 2, "disagree": 0, "too_close_to_tell": 4}, "mean_difference": -0.277, "mean_absolute_difference_as_percent_of_the_mean_size": 0.3, "mean_absolute_difference_in_changes_between_members_as_percent_of_their_mean_size": 27.9}}}, {"quantity": "shift from free Si(nPr)Cl3's Si bonded to C and 3 Cl, in eV", "methods_and_checks": ["Plane-wave PAW DFT in VASP 6.6.1, as the difference of total energies with and without a core hole, corrected on a surface for the hole's periodic images. Each functional takes the same structure, which r²SCAN+rVV10 in our DFT code relaxed, mostly from a learned potential's proposal. Each element's binding energies are tied to one measured line, so the functionals' agreement on their size shows little, and it's their changes between members that test them. The runs have a frozen core, and on our test molecules r²SCAN's 2p shifts of Al, Si, P and S were on average 6 to 7% larger than all-electron PySCF's, by up to 0.6 eV, and some metals' were off by as large a share or more. A small shift whose initial- and final-state parts nearly cancel can be off by a larger one. A member with unlike atoms of an element gives the sort that its note names. Unless the quantity names an element, that atom can be of another element from one member to the next, as the one that binds comes first. Outside metals each face has its own zero, its vacuum level, so a change of binding energy between faces includes that of their potentials, and spectra wouldn't show it as it stands. Members can differ in their site and coverage, and their own records have the known errors."], "members": [{"member": "bare Cu(111)", "note": "2p3/2 of Si in Si(nPr)Cl3 (which has no bond to the surface), bonded to C and 3 Cl; counted from free Si(nPr)Cl3's Si bonded to C and 3 Cl; its own record has a doubt; its sort is unchecked against measurements", "r²SCAN": -1.09, "RPBE": -1.3, "PBEsol": -1.17}, {"member": "bare Mo(110)", "note": "2p3/2 of Si in Si(nPr)Cl3, bonded to C and 3 Cl; counted from free Si(nPr)Cl3's Si bonded to C and 3 Cl; its sort is unchecked against measurements", "r²SCAN": -1.34, "RPBE": -1.55, "PBEsol": -1.37}, {"member": "bare Ru(0001)", "note": "2p3/2 of Si in Si(nPr)Cl3, bonded to C and 3 Cl; counted from free Si(nPr)Cl3's Si bonded to C and 3 Cl; its sort is unchecked against measurements", "r²SCAN": -1.06, "RPBE": -1.26, "PBEsol": -1.1}, {"member": "bare W(110)", "note": "2p3/2 of Si in Si(nPr)Cl3, bonded to C and 3 Cl; counted from free Si(nPr)Cl3's Si bonded to C and 3 Cl; its sort is unchecked against measurements", "r²SCAN": -1.16, "RPBE": -1.39, "PBEsol": -1.28}], "agreement": {"margin": 0.1, "all methods": {"on_each_member's_sign": {"agree": 4, "disagree": 0}, "on_each_pair's_order": {"agree": 2, "disagree": 0, "too_close_to_tell": 4}}, "RPBE against r²SCAN": {"on_each_member's_sign": {"agree": 4, "disagree": 0}, "on_each_pair's_order": {"agree": 3, "disagree": 0, "too_close_to_tell": 3}, "mean_difference": -0.212, "mean_absolute_difference_as_percent_of_the_mean_size": 18.3, "mean_absolute_difference_in_changes_between_members_as_percent_of_their_mean_size": 9.9}, "PBEsol against r²SCAN": {"on_each_member's_sign": {"agree": 4, "disagree": 0}, "on_each_pair's_order": {"agree": 2, "disagree": 0, "too_close_to_tell": 4}, "mean_difference": -0.0675, "mean_absolute_difference_as_percent_of_the_mean_size": 5.8, "mean_absolute_difference_in_changes_between_members_as_percent_of_their_mean_size": 34.1}}}, {"quantity": "Cl 2p3/2 binding energy from the Fermi level, in eV", "methods_and_checks": ["Plane-wave PAW DFT in VASP 6.6.1, as the difference of total energies with and without a core hole, corrected on a surface for the hole's periodic images. Each functional takes the same structure, which r²SCAN+rVV10 in our DFT code relaxed, mostly from a learned potential's proposal. Each element's binding energies are tied to one measured line, so the functionals' agreement on their size shows little, and it's their changes between members that test them. The runs have a frozen core, and on our test molecules r²SCAN's 2p shifts of Al, Si, P and S were on average 6 to 7% larger than all-electron PySCF's, by up to 0.6 eV, and some metals' were off by as large a share or more. A small shift whose initial- and final-state parts nearly cancel can be off by a larger one. A member with unlike atoms of an element gives the sort that its note names. Unless the quantity names an element, that atom can be of another element from one member to the next, as the one that binds comes first. Outside metals each face has its own zero, its vacuum level, so a change of binding energy between faces includes that of their potentials, and spectra wouldn't show it as it stands. Members can differ in their site and coverage, and their own records have the known errors."], "members": [{"member": "bare Cu(111)", "note": "2p3/2 of Cl in Si(nPr)Cl3 (which has no bond to the surface), bonded to Si; its sort is unchecked against measurements", "r²SCAN": 200.27, "RPBE": 200.22, "PBEsol": 200.1}, {"member": "bare Mo(110)", "note": "2p3/2 of Cl in Si(nPr)Cl3, bonded to Si, and to Mo of the surface; its sort is unchecked against measurements", "r²SCAN": 200.67, "RPBE": 200.55, "PBEsol": 200.5}, {"member": "bare Ru(0001)", "note": "2p3/2 of Cl in Si(nPr)Cl3, bonded to Si, and to Ru of the surface; its sort is unchecked against measurements", "r²SCAN": 200.41, "RPBE": 200.31, "PBEsol": 200.23}, {"member": "bare W(110)", "note": "2p3/2 of Cl in Si(nPr)Cl3, bonded to Si, and to W of the surface; its sort is unchecked against measurements", "r²SCAN": 200.51, "RPBE": 200.44, "PBEsol": 200.4}], "agreement": {"margin": 0.1, "all methods": {"on_each_member's_sign": {"agree": 4, "disagree": 0}, "on_each_pair's_order": {"agree": 3, "disagree": 0, "too_close_to_tell": 3}}, "RPBE against r²SCAN": {"on_each_member's_sign": {"agree": 4, "disagree": 0}, "on_each_pair's_order": {"agree": 4, "disagree": 0, "too_close_to_tell": 2}, "mean_difference": -0.085, "mean_absolute_difference_as_percent_of_the_mean_size": 0.0, "mean_absolute_difference_in_changes_between_members_as_percent_of_their_mean_size": 18.5}, "PBEsol against r²SCAN": {"on_each_member's_sign": {"agree": 4, "disagree": 0}, "on_each_pair's_order": {"agree": 4, "disagree": 0, "too_close_to_tell": 2}, "mean_difference": -0.157, "mean_absolute_difference_as_percent_of_the_mean_size": 0.1, "mean_absolute_difference_in_changes_between_members_as_percent_of_their_mean_size": 16.2}}}, {"quantity": "shift from free Si(nPr)Cl3's Cl bonded to Si, in eV", "methods_and_checks": ["Plane-wave PAW DFT in VASP 6.6.1, as the difference of total energies with and without a core hole, corrected on a surface for the hole's periodic images. Each functional takes the same structure, which r²SCAN+rVV10 in our DFT code relaxed, mostly from a learned potential's proposal. Each element's binding energies are tied to one measured line, so the functionals' agreement on their size shows little, and it's their changes between members that test them. The runs have a frozen core, and on our test molecules r²SCAN's 2p shifts of Al, Si, P and S were on average 6 to 7% larger than all-electron PySCF's, by up to 0.6 eV, and some metals' were off by as large a share or more. A small shift whose initial- and final-state parts nearly cancel can be off by a larger one. A member with unlike atoms of an element gives the sort that its note names. Unless the quantity names an element, that atom can be of another element from one member to the next, as the one that binds comes first. Outside metals each face has its own zero, its vacuum level, so a change of binding energy between faces includes that of their potentials, and spectra wouldn't show it as it stands. Members can differ in their site and coverage, and their own records have the known errors."], "members": [{"member": "bare Cu(111)", "note": "2p3/2 of Cl in Si(nPr)Cl3 (which has no bond to the surface), bonded to Si; counted from free Si(nPr)Cl3's Cl bonded to Si; its sort is unchecked against measurements", "r²SCAN": -1.03, "RPBE": -1.21, "PBEsol": -1.11}, {"member": "bare Mo(110)", "note": "2p3/2 of Cl in Si(nPr)Cl3, bonded to Si, and to Mo of the surface; counted from free Si(nPr)Cl3's Cl bonded to Si; its sort is unchecked against measurements", "r²SCAN": -0.85, "RPBE": -1.04, "PBEsol": -0.88}, {"member": "bare Ru(0001)", "note": "2p3/2 of Cl in Si(nPr)Cl3, bonded to Si, and to Ru of the surface; counted from free Si(nPr)Cl3's Cl bonded to Si; its sort is unchecked against measurements", "r²SCAN": -0.69, "RPBE": -0.86, "PBEsol": -0.72}, {"member": "bare W(110)", "note": "2p3/2 of Cl in Si(nPr)Cl3, bonded to Si, and to W of the surface; counted from free Si(nPr)Cl3's Cl bonded to Si; its sort is unchecked against measurements", "r²SCAN": -0.72, "RPBE": -0.92, "PBEsol": -0.81}], "agreement": {"margin": 0.1, "all methods": {"on_each_member's_sign": {"agree": 4, "disagree": 0}, "on_each_pair's_order": {"agree": 4, "disagree": 0, "too_close_to_tell": 2}}, "RPBE against r²SCAN": {"on_each_member's_sign": {"agree": 4, "disagree": 0}, "on_each_pair's_order": {"agree": 5, "disagree": 0, "too_close_to_tell": 1}, "mean_difference": -0.185, "mean_absolute_difference_as_percent_of_the_mean_size": 22.5, "mean_absolute_difference_in_changes_between_members_as_percent_of_their_mean_size": 8.7}, "PBEsol against r²SCAN": {"on_each_member's_sign": {"agree": 4, "disagree": 0}, "on_each_pair's_order": {"agree": 4, "disagree": 0, "too_close_to_tell": 2}, "mean_difference": -0.0575, "mean_absolute_difference_as_percent_of_the_mean_size": 7.0, "mean_absolute_difference_in_changes_between_members_as_percent_of_their_mean_size": 20.0}}}, {"quantity": "C 1s binding energy from the Fermi level, in eV", "methods_and_checks": ["Plane-wave PAW DFT in VASP 6.6.1, as the difference of total energies with and without a core hole, corrected on a surface for the hole's periodic images. Each functional takes the same structure, which r²SCAN+rVV10 in our DFT code relaxed, mostly from a learned potential's proposal. Each element's binding energies are tied to one measured line, so the functionals' agreement on their size shows little, and it's their changes between members that test them. The runs have a frozen core, and on our test molecules r²SCAN's 2p shifts of Al, Si, P and S were on average 6 to 7% larger than all-electron PySCF's, by up to 0.6 eV, and some metals' were off by as large a share or more. A small shift whose initial- and final-state parts nearly cancel can be off by a larger one. A member with unlike atoms of an element gives the sort that its note names. Unless the quantity names an element, that atom can be of another element from one member to the next, as the one that binds comes first. Outside metals each face has its own zero, its vacuum level, so a change of binding energy between faces includes that of their potentials, and spectra wouldn't show it as it stands. Members can differ in their site and coverage, and their own records have the known errors."], "members": [{"member": "bare Cu(111)", "note": "1s of C in Si(nPr)Cl3 (which has no bond to the surface), bonded to 2 H, C and Si; its sort is unchecked against measurements", "r²SCAN": 284.58, "RPBE": 284.62, "PBEsol": 284.53}, {"member": "bare Mo(110)", "note": "1s of C in Si(nPr)Cl3, bonded to 2 H, C and Si; its sort is unchecked against measurements", "r²SCAN": 284.86, "RPBE": 284.84, "PBEsol": 284.8}, {"member": "bare Ru(0001)", "note": "1s of C in Si(nPr)Cl3, bonded to 2 H, C and Si; its sort is unchecked against measurements", "r²SCAN": 284.59, "RPBE": 284.57, "PBEsol": 284.5}, {"member": "bare W(110)", "note": "1s of C in Si(nPr)Cl3, bonded to 2 H, C and Si; its sort is unchecked against measurements", "r²SCAN": 284.72, "RPBE": 284.73, "PBEsol": 284.7}], "agreement": {"margin": 0.1, "all methods": {"on_each_member's_sign": {"agree": 4, "disagree": 0}, "on_each_pair's_order": {"agree": 4, "disagree": 0, "too_close_to_tell": 2}}, "RPBE against r²SCAN": {"on_each_member's_sign": {"agree": 4, "disagree": 0}, "on_each_pair's_order": {"agree": 5, "disagree": 0, "too_close_to_tell": 1}, "mean_difference": 0.0025, "mean_absolute_difference_as_percent_of_the_mean_size": 0.0, "mean_absolute_difference_in_changes_between_members_as_percent_of_their_mean_size": 21.6}, "PBEsol against r²SCAN": {"on_each_member's_sign": {"agree": 4, "disagree": 0}, "on_each_pair's_order": {"agree": 4, "disagree": 0, "too_close_to_tell": 2}, "mean_difference": -0.055, "mean_absolute_difference_as_percent_of_the_mean_size": 0.0, "mean_absolute_difference_in_changes_between_members_as_percent_of_their_mean_size": 22.7}}}, {"quantity": "shift from free Si(nPr)Cl3's C bonded to 2 H, C and Si, in eV", "methods_and_checks": ["Plane-wave PAW DFT in VASP 6.6.1, as the difference of total energies with and without a core hole, corrected on a surface for the hole's periodic images. Each functional takes the same structure, which r²SCAN+rVV10 in our DFT code relaxed, mostly from a learned potential's proposal. Each element's binding energies are tied to one measured line, so the functionals' agreement on their size shows little, and it's their changes between members that test them. The runs have a frozen core, and on our test molecules r²SCAN's 2p shifts of Al, Si, P and S were on average 6 to 7% larger than all-electron PySCF's, by up to 0.6 eV, and some metals' were off by as large a share or more. A small shift whose initial- and final-state parts nearly cancel can be off by a larger one. A member with unlike atoms of an element gives the sort that its note names. Unless the quantity names an element, that atom can be of another element from one member to the next, as the one that binds comes first. Outside metals each face has its own zero, its vacuum level, so a change of binding energy between faces includes that of their potentials, and spectra wouldn't show it as it stands. Members can differ in their site and coverage, and their own records have the known errors."], "members": [{"member": "bare Cu(111)", "note": "1s of C in Si(nPr)Cl3 (which has no bond to the surface), bonded to 2 H, C and Si; counted from free Si(nPr)Cl3's C bonded to 2 H, C and Si; its sort is unchecked against measurements", "r²SCAN": -1.18, "RPBE": -1.33, "PBEsol": -1.24}, {"member": "bare Mo(110)", "note": "1s of C in Si(nPr)Cl3, bonded to 2 H, C and Si; counted from free Si(nPr)Cl3's C bonded to 2 H, C and Si; its sort is unchecked against measurements", "r²SCAN": -1.11, "RPBE": -1.27, "PBEsol": -1.15}, {"member": "bare Ru(0001)", "note": "1s of C in Si(nPr)Cl3, bonded to 2 H, C and Si; counted from free Si(nPr)Cl3's C bonded to 2 H, C and Si; its sort is unchecked against measurements", "r²SCAN": -0.98, "RPBE": -1.12, "PBEsol": -1.02}, {"member": "bare W(110)", "note": "1s of C in Si(nPr)Cl3, bonded to 2 H, C and Si; counted from free Si(nPr)Cl3's C bonded to 2 H, C and Si; its sort is unchecked against measurements", "r²SCAN": -0.97, "RPBE": -1.15, "PBEsol": -1.08}], "agreement": {"margin": 0.1, "all methods": {"on_each_member's_sign": {"agree": 4, "disagree": 0}, "on_each_pair's_order": {"agree": 3, "disagree": 0, "too_close_to_tell": 3}}, "RPBE against r²SCAN": {"on_each_member's_sign": {"agree": 4, "disagree": 0}, "on_each_pair's_order": {"agree": 4, "disagree": 0, "too_close_to_tell": 2}, "mean_difference": -0.158, "mean_absolute_difference_as_percent_of_the_mean_size": 14.9, "mean_absolute_difference_in_changes_between_members_as_percent_of_their_mean_size": 17.1}, "PBEsol against r²SCAN": {"on_each_member's_sign": {"agree": 4, "disagree": 0}, "on_each_pair's_order": {"agree": 3, "disagree": 0, "too_close_to_tell": 3}, "mean_difference": -0.0625, "mean_absolute_difference_as_percent_of_the_mean_size": 5.9, "mean_absolute_difference_in_changes_between_members_as_percent_of_their_mean_size": 30.3}}}, {"quantity": "shift from free Si(nPr)Cl3's C bonded to 3 H and C, in eV", "methods_and_checks": ["Plane-wave PAW DFT in VASP 6.6.1, as the difference of total energies with and without a core hole, corrected on a surface for the hole's periodic images. Each functional takes the same structure, which r²SCAN+rVV10 in our DFT code relaxed, mostly from a learned potential's proposal. Each element's binding energies are tied to one measured line, so the functionals' agreement on their size shows little, and it's their changes between members that test them. The runs have a frozen core, and on our test molecules r²SCAN's 2p shifts of Al, Si, P and S were on average 6 to 7% larger than all-electron PySCF's, by up to 0.6 eV, and some metals' were off by as large a share or more. A small shift whose initial- and final-state parts nearly cancel can be off by a larger one. A member with unlike atoms of an element gives the sort that its note names. Unless the quantity names an element, that atom can be of another element from one member to the next, as the one that binds comes first. Outside metals each face has its own zero, its vacuum level, so a change of binding energy between faces includes that of their potentials, and spectra wouldn't show it as it stands. Members can differ in their site and coverage, and their own records have the known errors."], "members": [{"member": "bare Cu(111)", "note": "1s of C in Si(nPr)Cl3 (which has no bond to the surface), bonded to 3 H and C; counted from free Si(nPr)Cl3's C bonded to 3 H and C; its sort is unchecked against measurements", "r²SCAN": -1.42, "RPBE": -1.56, "PBEsol": -1.49}, {"member": "bare Mo(110)", "note": "1s of C in Si(nPr)Cl3, bonded to 3 H and C; counted from free Si(nPr)Cl3's C bonded to 3 H and C; its sort is unchecked against measurements", "r²SCAN": -1.27, "RPBE": -1.41, "PBEsol": -1.31}, {"member": "bare Ru(0001)", "note": "1s of C in Si(nPr)Cl3, bonded to 3 H and C; counted from free Si(nPr)Cl3's C bonded to 3 H and C; its sort is unchecked against measurements", "r²SCAN": -1.19, "RPBE": -1.32, "PBEsol": -1.24}, {"member": "bare W(110)", "note": "1s of C in Si(nPr)Cl3, bonded to 3 H and C; counted from free Si(nPr)Cl3's C bonded to 3 H and C; its sort is unchecked against measurements", "r²SCAN": -1.11, "RPBE": -1.26, "PBEsol": -1.22}], "agreement": {"margin": 0.1, "all methods": {"on_each_member's_sign": {"agree": 4, "disagree": 0}, "on_each_pair's_order": {"agree": 3, "disagree": 0, "too_close_to_tell": 3}}, "RPBE against r²SCAN": {"on_each_member's_sign": {"agree": 4, "disagree": 0}, "on_each_pair's_order": {"agree": 4, "disagree": 0, "too_close_to_tell": 2}, "mean_difference": -0.14, "mean_absolute_difference_as_percent_of_the_mean_size": 11.2, "mean_absolute_difference_in_changes_between_members_as_percent_of_their_mean_size": 5.9}, "PBEsol against r²SCAN": {"on_each_member's_sign": {"agree": 4, "disagree": 0}, "on_each_pair's_order": {"agree": 3, "disagree": 0, "too_close_to_tell": 3}, "mean_difference": -0.0675, "mean_absolute_difference_as_percent_of_the_mean_size": 5.4, "mean_absolute_difference_in_changes_between_members_as_percent_of_their_mean_size": 22.8}}}, {"quantity": "shift from free Si(nPr)Cl3's C bonded to 2 H and 2 C, in eV", "methods_and_checks": ["Plane-wave PAW DFT in VASP 6.6.1, as the difference of total energies with and without a core hole, corrected on a surface for the hole's periodic images. Each functional takes the same structure, which r²SCAN+rVV10 in our DFT code relaxed, mostly from a learned potential's proposal. Each element's binding energies are tied to one measured line, so the functionals' agreement on their size shows little, and it's their changes between members that test them. The runs have a frozen core, and on our test molecules r²SCAN's 2p shifts of Al, Si, P and S were on average 6 to 7% larger than all-electron PySCF's, by up to 0.6 eV, and some metals' were off by as large a share or more. A small shift whose initial- and final-state parts nearly cancel can be off by a larger one. A member with unlike atoms of an element gives the sort that its note names. Unless the quantity names an element, that atom can be of another element from one member to the next, as the one that binds comes first. Outside metals each face has its own zero, its vacuum level, so a change of binding energy between faces includes that of their potentials, and spectra wouldn't show it as it stands. Members can differ in their site and coverage, and their own records have the known errors."], "members": [{"member": "bare Cu(111)", "note": "1s of C in Si(nPr)Cl3 (which has no bond to the surface), bonded to 2 H and 2 C; counted from free Si(nPr)Cl3's C bonded to 2 H and 2 C; its sort is unchecked against measurements", "r²SCAN": -1.13, "RPBE": -1.27, "PBEsol": -1.2}, {"member": "bare Mo(110)", "note": "1s of C in Si(nPr)Cl3, bonded to 2 H and 2 C; counted from free Si(nPr)Cl3's C bonded to 2 H and 2 C; its sort is unchecked against measurements", "r²SCAN": -1.01, "RPBE": -1.16, "PBEsol": -1.06}, {"member": "bare Ru(0001)", "note": "1s of C in Si(nPr)Cl3, bonded to 2 H and 2 C; counted from free Si(nPr)Cl3's C bonded to 2 H and 2 C; its sort is unchecked against measurements", "r²SCAN": -0.93, "RPBE": -1.07, "PBEsol": -0.99}, {"member": "bare W(110)", "note": "1s of C in Si(nPr)Cl3, bonded to 2 H and 2 C; counted from free Si(nPr)Cl3's C bonded to 2 H and 2 C; its sort is unchecked against measurements", "r²SCAN": -0.88, "RPBE": -1.03, "PBEsol": -0.99}], "agreement": {"margin": 0.1, "all methods": {"on_each_member's_sign": {"agree": 4, "disagree": 0}, "on_each_pair's_order": {"agree": 3, "disagree": 0, "too_close_to_tell": 3}}, "RPBE against r²SCAN": {"on_each_member's_sign": {"agree": 4, "disagree": 0}, "on_each_pair's_order": {"agree": 4, "disagree": 0, "too_close_to_tell": 2}, "mean_difference": -0.145, "mean_absolute_difference_as_percent_of_the_mean_size": 14.7, "mean_absolute_difference_in_changes_between_members_as_percent_of_their_mean_size": 4.8}, "PBEsol against r²SCAN": {"on_each_member's_sign": {"agree": 4, "disagree": 0}, "on_each_pair's_order": {"agree": 3, "disagree": 0, "too_close_to_tell": 3}, "mean_difference": -0.0725, "mean_absolute_difference_as_percent_of_the_mean_size": 7.3, "mean_absolute_difference_in_changes_between_members_as_percent_of_their_mean_size": 22.9}}}, {"quantity": "shift from the substrate's own line, of a surface atom that the species has changed, in eV", "methods_and_checks": ["Plane-wave PAW DFT in VASP 6.6.1, as the difference of total energies with and without a core hole, corrected on a surface for the hole's periodic images. Each functional takes the same structure, which r²SCAN+rVV10 in our DFT code relaxed, mostly from a learned potential's proposal. Each element's binding energies are tied to one measured line, so the functionals' agreement on their size shows little, and it's their changes between members that test them. The runs have a frozen core, and on our test molecules r²SCAN's 2p shifts of Al, Si, P and S were on average 6 to 7% larger than all-electron PySCF's, by up to 0.6 eV, and some metals' were off by as large a share or more. A small shift whose initial- and final-state parts nearly cancel can be off by a larger one. A member with unlike atoms of an element gives the sort that its note names. Unless the quantity names an element, that atom can be of another element from one member to the next, as the one that binds comes first. Outside metals each face has its own zero, its vacuum level, so a change of binding energy between faces includes that of their potentials, and spectra wouldn't show it as it stands. Members can differ in their site and coverage, and their own records have the known errors."], "members": [{"member": "bare Mo(110)", "note": "3d5/2 of surface Mo bonded to 10 Mo, and to Cl of the species; its sort is unchecked against measurements", "r²SCAN": -0.16, "RPBE": -0.18, "PBEsol": -0.16}, {"member": "bare Ru(0001)", "note": "3d5/2 of surface Ru bonded to 9 Ru, and to Cl of the species; its sort is unchecked against measurements", "r²SCAN": -0.31, "RPBE": -0.3, "PBEsol": -0.27}, {"member": "bare W(110)", "note": "4f7/2 of surface W bonded to 10 W, and to Cl of the species; its sort is unchecked against measurements", "r²SCAN": -0.17, "RPBE": -0.15, "PBEsol": -0.14}], "agreement": {"margin": 0.1, "all methods": {"on_each_member's_sign": {"agree": 3, "disagree": 0}, "on_each_pair's_order": {"agree": 2, "disagree": 0, "too_close_to_tell": 1}}, "RPBE against r²SCAN": {"on_each_member's_sign": {"agree": 3, "disagree": 0}, "on_each_pair's_order": {"agree": 2, "disagree": 0, "too_close_to_tell": 1}, "mean_difference": 0.00333, "mean_absolute_difference_as_percent_of_the_mean_size": 7.8, "mean_absolute_difference_in_changes_between_members_as_percent_of_their_mean_size": null}, "PBEsol against r²SCAN": {"on_each_member's_sign": {"agree": 3, "disagree": 0}, "on_each_pair's_order": {"agree": 2, "disagree": 0, "too_close_to_tell": 1}, "mean_difference": 0.0233, "mean_absolute_difference_as_percent_of_the_mean_size": 10.9, "mean_absolute_difference_in_changes_between_members_as_percent_of_their_mean_size": null}}}]}